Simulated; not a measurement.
{"formula": "CrF3", "space_group": "C2/m", "property": "band gap", "method": {"name": "HSE06, without phonons or spin–orbit coupling", "program": "dft", "known_error": "In our tests on 44 magnetic insulators of 3d metals, HSE06 missed the measured gap, mostly an edge of absorption, by 0.7 eV on average, and was usually too wide."}, "notes": ["The least direct gap is taken within one spin.", "HSE06's band edges were sought on its k-mesh, at points where the ground state's bands lie at or near their edges, and where its own levels pointed to a narrower gap. So a place that symmetry doesn't fix is usually taken from those bands, and is only rough.", "Excitations within a partly filled d shell can absorb light far below this gap.", "Coordinates of k are in the reciprocal axes of the conventional cell.", "The remaining notes are on the crystal's structure and ground state.", "r²SCAN+U+rVV10 can choose the wrong magnetic order, or give one to a crystal that really has none."], "caution": "The crystal's structure or ground state is in some doubt; see the notes after the results.", "structure": {"cell": {"a": 5.118, "b": 8.85, "c": 4.678, "beta": 111.24}, "sites": [["Cr", "4g", 0, 0.1664, 0], ["F", "4i", 0.2136, 0, 0.2314], ["F", "8j", 0.243, 0.1807, 0.7699]], "relaxed_in": "r²SCAN+U+rVV10 (U = 1 eV on Cr)", "starting_structure": "a calculated one from the Open Quantum Materials Database"}, "values": {"band_gap_eV": 5.3, "gap_type": "indirect, but nearly direct", "valence_top_at": "zone-boundary point k = (0, 1, 0)", "conduction_bottom_at": "near k = (0.72, 0, −0.31)", "least_direct_gap_eV": 5.32, "least_direct_gap_at": "near k = (0.7, 0, −0.26)", "sizes_of_the_largest_moments_within_atomic_spheres_μB": {"Cr": 2.44}}, "measured": ["Measured on CrF3 (rhombohedral VF3 type, R-3c): ordered moment 3 μB (for Cr, neutron diffraction).", "Measured on CrF3 (R-3c): ordered moment 3 μB (for Cr, 4.2 K)."], "ground_state": {"method": "r²SCAN+U+rVV10", "program": "dft", "energy_above_hull_meV_per_atom": 99, "band_gap_eV": 3.53, "magnetic_order": "ferromagnetic", "kind_of_order_is_decided_in_this_method": false}, "notes_on_the_results": {"notes": ["Both edges belong to the majority spin.", "The remaining notes are on the crystal's structure and ground state.", "The crystal lies 99 meV per atom above another structure of this formula, a measured one (COD 2102652) in space group R-3c.", "The magnetic order is undecided, since the lowest states are too close to rank with confidence.", "The gap depends on the order: in r²SCAN+U+rVV10 and on the same k-points, another state, with opposed spins and no net moment, has a gap that is 0.10 eV wider."]}, "run_times": {"this_property": ["HSE06 single point with band energies (8 atoms, 60 k-points, bands at 8 k-points, spin-polarised): 25 s on 16 vCPUs (Intel Xeon)."]}}